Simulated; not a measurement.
{"formula": "Sr2Ni3RhAs4", "space_group": "P-4m2", "property": "magnetic ground state among collinear orders", "method": {"name": "r²SCAN", "program": "dft", "known_error": "On metals of V to Ni other than oxides and halides in our tests, it told rightly whether a magnet has a net moment or is an antiferromagnet in 82 of 96, made strong magnets' net moments 14% too large on average, and gave moments to 13 of 22 that have no magnetic order. Its competing phases and elements may have used any of our builds. Put on one zero, their energies agreed within 0.13 meV per atom in nine of ten, but about one magnetic run in fifty ended in another state."}, "notes": ["The moments are spins alone, and a site's is that within a sphere whose radius is about 0.4 of its atom's shortest bond.", "A label such as Ni1 counts that element's sites, in the structure's order.", "Plain r²SCAN's moments in the antiferromagnetic metals that we tested were about right where the measured ones are large, but 1 to 2 μB too high where those are about 2 μB or less. Plain r²SCAN also gives moments, small or large, to many metals that have no magnetic order."], "caution": "Some of these results are doubtful; see the notes after them.", "values": {"magnetic_order": "antiferromagnetic", "kind_of_order_is_decided_in_this_method": false, "net_moment_μB_per_formula_unit": 0.0, "site_moments_μB": {"Ni1": [0.64, -0.64], "Ni2": [0.05, -0.05], "Rh": [0.4, -0.4], "As3": [0.04, -0.04]}, "list_of_orders": [{"order": "the ground state's order (spins opposed in none of the Ni1–Rh pairs at 2.99 Å, none of the Ni1–Ni1 pairs at 4.23 Å and all at 9.81 Å)", "energy_meV_per_magnetic_atom": -2.7}, {"order": "parallel spins", "energy_meV_per_magnetic_atom": 0}, {"order": "spins opposed in 1/4 of the Ni1–Rh pairs at 2.99 Å, half of the Ni1–Ni1 pairs at 4.23 Å and all at 9.81 Å (0.4 μB on Ni and 0.2 μB on Rh)", "energy_meV_per_magnetic_atom": 16.8}]}, "structure": {"cell": {"a": 4.234, "c": 9.796}, "sites": [["Sr", "2g", 0, 0.5, 0.2546], ["Ni", "1a", 0, 0, 0], ["Ni", "2g", 0, 0.5, 0.6145], ["Rh", "1b", 0.5, 0.5, 0], ["As", "1c", 0.5, 0.5, 0.5], ["As", "1d", 0, 0, 0.5], ["As", "2g", 0, 0.5, 0.8635]], "relaxed_in": "r²SCAN", "starting_structure": "a calculated one from the Alexandria database"}, "ground_state": {"method": "r²SCAN", "program": "dft", "energy_above_hull_meV_per_atom": 35}, "notes_on_the_results": {"notes": ["By their coarse meshes of k-points, the list's energies can be several meV off.", "The magnetic order is undecided, since the lowest states are too close to rank with confidence. One of them has a net moment of 1.2 μB per formula unit, and the values are for another. Spins are parallel out to 9.47 Å, and opposed in all of the Ni1–Ni1 pairs at 9.80 Å and in all of the Rh–Rh pairs at 9.80 Å. The spins form alternating (001) layers, 9.8 Å apart.", "This is the lowest state found from 11 collinear starts. The list's distances and energies, per magnetic atom, are from rougher runs with fewer k-points, on the structure relaxed from parallel spins. With the two compared states relaxed and with the full k-points, this state lies 0.3 meV per magnetic atom below parallel spins. The list leaves out further states, from +19.6 up. The atoms that count as magnetic here are 1/3 of the Ni and all of the Rh."]}}